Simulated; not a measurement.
{"formula": "C2O2N2Br2", "space_group": "P2_12_12_1", "property": "spin–orbit splittings at the band edges", "method": {"name": "r²SCAN with spin–orbit coupling", "program": "dft", "known_error": "In our tests on 11 semiconductors with no atom heavier than tellurium, r²SCAN's split-off energies were typically 5% under the measured ones (in Carrier and Wei, arXiv:cond-mat/0403409), while its gaps are usually too narrow, and its spin splittings have had only one test against measurement (Sakano et al., arXiv:1205.3005)."}, "notes": ["The bands, and so the gap, were made self-consistent with spin–orbit coupling, with no atom moved.", "Coordinates of k are in the reciprocal axes of the conventional cell.", "The remaining notes are on the crystal's structure and ground state.", "In a crystal of molecules, the gap in r²SCAN+rVV10 was typically 35 to 45% narrower than by G₀W₀ in our tests."], "structure": {"cell": {"a": 5.803, "b": 7.8, "c": 12.69}, "sites": [["C", "4a", 0.0282, 0.0889, 0.0981], ["C", "4a", 0.1685, 0.1975, 0.16], ["O", "4a", 0.1033, 0.8425, 0.425], ["O", "4a", 0.148, 0.498, 0.1757], ["N", "4a", 0.0915, 0.3555, 0.1457], ["N", "4a", 0.1311, 0.6737, 0.4518], ["Br", "4a", 0.0612, 0.8543, 0.0864], ["Br", "4a", 0.0787, 0.8552, 0.7403]], "relaxed_in": "r²SCAN+rVV10", "starting_structure": "a measured one from the Crystallography Open Database"}, "values": {"r²SCAN_gap_without_the_coupling_eV": 3.27, "r²SCAN_gap_with_the_coupling_eV": 3.27, "valence_top_at": "Γ", "conduction_bottom_at": "near k = (0.29, 0, 0)", "valence_spin_splitting_meV": 0, "valence_spin_splitting_coefficient_α_eV_Å": "under 0.05", "conduction_spin_splitting_meV": 1}, "ground_state": {"method": "r²SCAN+rVV10", "program": "dft", "energy_above_hull_meV_per_atom": 750, "magnetic_order": "none"}, "notes_on_the_results": {"notes": ["Without the coupling, neither edge is a threefold level that lies clear of the other bands, so no split-off energy is given.", "Spins at the valence edge: the band's two branches lie within 1 meV of each other. Near Γ they have no splitting that is linear in k, or one with a coefficient under 0.05 eV Å. The fit gives about 0.014, which is too small to be resolved here.", "Spins at the conduction edge: the band's two branches lie within 1 meV of each other. The edge is a valley away from the k-points at which time reversal makes them meet, so it has no linear coefficient."]}, "run_times": {"this_property": ["r²SCAN single point (32 atoms, 16 k-points): 27 s on 4 vCPUs (Intel Xeon).", "r²SCAN single point (32 atoms, 105 k-points): 13 s on 16 vCPUs (Intel Xeon).", "r²SCAN single point with band energies, 2 runs (32 atoms, 16 k-points): 9 s (bands at 12 k-points) and 22 s (bands at 59 k-points) on 16 vCPUs (AMD EPYC).", "r²SCAN+SOC single point with band energies (32 atoms, 16 k-points, with a search for the band edges over many further k-points): 98 s on 16 vCPUs (Intel Xeon).", "Together these used 40 vCPU-minutes."]}}